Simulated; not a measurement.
{"formula": "CsAgVBr6", "space_group": "C2", "property": "band gap", "method": {"name": "HSE06, without phonons or spin–orbit coupling", "program": "dft", "known_error": "In our tests on 44 magnetic insulators of 3d metals, HSE06 missed the measured gap, mostly an edge of absorption, by 0.7 eV on average, and was usually too wide."}, "notes": ["Whether the gap is direct is judged in the zone of the magnetic cell, which is twice as large as the crystal's primitive cell and folds its bands.", "HSE06 can hold up moments and open a false gap in a compound that is really a metal, as many with one d electron or a mixed valence are.", "The remaining notes are on the crystal's structure and ground state.", "r²SCAN+U+rVV10 can choose the wrong magnetic order, or give one to a crystal that really has none.", "With a U, an order of the d orbitals can distort a crystal far more than it really does."], "caution": "The crystal's structure or ground state is in some doubt; see the notes after the results.", "values": {"band_gap_eV": 1.14, "gap_type": "indirect", "least_direct_gap_eV": 1.27, "sizes_of_the_largest_moments_within_atomic_spheres_μB": {"V": 1.82, "Ag": 0.32, "Br": 0.14}}, "structure": {"cell": {"a": 7.144, "b": 11.391, "c": 7.983, "beta": 93.71}, "sites": [["Cs", "2a", 0, 0, 0], ["Ag", "2b", 0, 0.6953, 0.5], ["V", "2b", 0, 0.349, 0.5], ["Br", "4c", 0.1273, 0.5221, 0.6888], ["Br", "4c", 0.1552, 0.2148, 0.7065], ["Br", "4c", 0.2018, 0.8525, 0.667]], "relaxed_in": "r²SCAN+U+rVV10 (U = 1 eV on V)", "starting_structure": "a calculated one from the Alexandria database"}, "ground_state": {"method": "r²SCAN+U+rVV10", "program": "dft", "energy_above_hull_meV_per_atom": 89, "band_gap_eV": 0.44, "magnetic_order": "antiferromagnetic", "kind_of_order_is_decided_in_this_method": false}, "notes_on_the_results": {"notes": ["The remaining notes are on the crystal's structure and ground state.", "The crystal's relaxation began in space group P312 with 9 atoms in the primitive cell, and didn't keep that symmetry.", "The magnetic order is undecided, since the lowest states are too close to rank with confidence.", "The gap depends on the order: in r²SCAN+U+rVV10 and on the same k-points, another state, with a net moment of 1.0 μB per formula unit, has a gap that is 0.06 eV narrower."]}, "run_times": {"this_property": ["HSE06 single point with band energies (18 atoms, 12 k-points, bands at 7 k-points, spin-polarised): 77 s on 32 vCPUs (Intel Xeon)."]}}